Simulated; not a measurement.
{"film": "amorphous InGaZnO₄ of low density (4.75 g/cm³)", "defect": "an oxygen vacancy", "method": "Plane-wave PAW DFT in VASP 6.6.1, with the potentials In_d, Ga_d_GW, Zn, O and H, at 450 eV, in a periodic amorphous cell of about 72 metal atoms, made self-consistent at the one k-point (¼, ¼, ¼). Each run begins with a rough one in PBEsol, which in a charged cell gives a BRMIX warning, as it starts from neutral atoms. Every run is a single point at a structure that r²SCAN relaxed in our DFT code, in a cell that a learned potential had quenched. A defect's structure is a minimum from a search about one site. It needn't be the lowest there, nor its charge the stable one. The cell has one defect for about 100 O, and a uniform background cancels any charge. Its O are matched to the perfect film's by the least movement, which also names any vacant site, and a distance from the defect is from the nearest of that site and its H. r²SCAN and LAK are meta-GGAs, and HSE06 is a screened hybrid. A shift is a core electron's binding energy, as XPS sees it, less its element's mean in the perfect cell. An initial-state shift has no hole, and is that of the depth of r²SCAN's 1s level, for the metals too. A shift with the hole comes from the cost in total energy of taking an electron from one atom's O 1s, In 3d, Ga 2p or Zn 2p shell and out of the cell, while the valence electrons relax, without spin, and the atoms and the other core electrons are held. That cost less the 1s level's depth is set against its mean over eight O, or two atoms of that metal, drawn at random from the perfect cell, and the difference is added to the initial-state shift. A defect's cell is aligned with the perfect one on the levels of the half of the atoms that lie furthest from the defect. The atoms described are any hydroxyl's O, the nearest metal to any H on metal and, where electrons are trapped, the nearby metal or pair of metals whose spheres gain most s electrons in r²SCAN. Beside an H, those must also match the metals that hold the electrons in our DFT code. If that leaves no O or no metal, the most changed one is added, which is that within 4 Å whose 1s level the defect moves most, up or down. In, Ga and Zn count as bonded to O within 2.65, 2.35 and 2.5 Å, and to H within 2.45, 2.2 and 2.25, and H to O within 1.3.", "film's_making": "The film is modelled by 8 cubic, periodic and stoichiometric cells of 168 atoms, with no surface and no hydrogen of their own. A learned potential cooled each from a melt, at 10 K/ps from 1,900 to 700 K, in a swollen box that it then released, which left it less dense, with wider voids. r²SCAN relaxed the cells to zero pressure, though a cube keeps a shear stress of about 1 GPa, and aged them: it put a vacancy (neutral, and +2) or a proton at each O, or a hydride beside each metal atom, relaxed, undid that and relaxed again, and kept any form that was over 0.04 eV lower with no O–O or metal–metal bond. A wider search can still find lower ones. A sputtered or ALD film isn't made so, and its structure may differ.", "known_errors": "An initial-state shift can have the wrong sign beside a defect: in our first 450 or so defects, r²SCAN's hole added 0.4 to 1.0 eV at a hydroxyl, and took 0.3 to 1.0 eV from a metal with trapped electrons, 0.2 ± 0.1 from a hydride's metal and 0.1 ± 0.2 from an O beside a vacancy. Beside a charged defect that was alone, with no free carriers, the shifts would be roughly 0.2 eV higher for each positive charge and lower for each negative one, which can be 100% of them, and that isn't added. The few drawn atoms leave the zero of the shifts with a hole unsure by about 0.04 eV, or 8% of a shift of 0.5 eV. In five defects' cells, a cutoff of 600 eV or four k-points moved r²SCAN's shifts by at most 0.01 eV, or 2% of their mean size. Between gases, such shifts were within about 5% of those of PySCF with all electrons, though each metal had only two or three gases. No larger cell was tried, and no second code has repeated a film.", "lab_check": "Against hydroxyls' measured O 1s shifts in eight crystalline hydroxides and oxyhydroxides, r²SCAN's were 14% (0.16 eV) off on average, mostly too small, which passes our bar of 25%. LAK's and HSE06's were 12% off. In amorphous InGaZnO₄, ZnGa₂O₄ and ZnAl₂O₄, seven separations of O 1s from a metal's line, less the same in that metal's own oxide, were 92% (0.23 eV) off in r²SCAN, which misses that bar, though the sources themselves scatter by 0.1 to 0.3 eV. The shifts of metal–metal bonds in GaSe and InSe had the right sign and were 33% too small, but are too few for a test. No shift at a vacancy or a hydride was checked.", "series": "XPS shifts: oxygen vacancies in amorphous InGaZnO₄ of low density (4.75 g/cm³)", "cell": {"name": "cell 3, site 92", "atoms_with_no_defect": "In24 Ga24 Zn24 O96", "side_Å": 13.65, "film's_density_g/cm³": 4.75}, "charge": "+2", "metals_about_the_vacant_site_in_the_perfect_film": "In3", "atoms_within_4_Å_of_the_defect_or_described_below,_by_their_numbers_in_this_cell,_xyz_in_Å": "the vacant site: 0.00 0.00 0.00; O 92: -1.21 -1.00 1.74; In 21: 0.83 -0.50 2.14; In 23: -2.45 -0.44 0.10; O 125: 0.34 1.90 -1.70; O 96: 0.58 1.57 2.07; In 18: 1.10 2.51 0.13; O 124: -2.38 0.29 -1.84; O 93: 2.69 -1.06 1.44; Ga 32: -1.20 1.41 -2.65; O 97: -2.19 -2.57 -0.12; O 129: -2.61 1.28 1.78; O 147: 0.57 -2.78 2.05; Ga 44: -1.19 -3.09 1.36; Zn 71: -2.27 -0.21 3.13; O 128: -0.36 3.74 1.00; O 130: 2.96 2.28 1.10; In 17: -1.20 2.60 2.67", "about_this_form": ["A wider search in r²SCAN has since found a lower form at this site and charge.", "The perfect film here is a lower form of the cell, to which the search for this defect led, though the drawn atoms are the first form's."], "atoms": [{"line": "O 1s of atom 96", "is": "the most changed O within 4 Å", "neighbours_(and_how_many_O_each_metal_has)": "In at 2.09 Å (5 O), In at 2.14 Å (5 O), In at 2.22 Å (5 O), In at 2.32 Å (5 O)", "from_the_defect_Å": 2.66, "in_the_perfect_film": "In at 2.11 Å (5 O), In at 2.14 Å (6 O), In at 2.17 Å (5 O), In at 2.23 Å (5 O)", "moved_from_there_Å": 0.29, "initial-state_shift_in_r²SCAN_eV": 0.87, "of_which_the_change_from_the_perfect_film_eV": 0.96, "shift_with_the_hole_eV": {"r²SCAN": 0.56, "LAK": 0.56, "HSE06": 0.64}}, {"line": "In 3d of atom 21", "is": "the most changed metal within 4 Å", "neighbours": "O at 2.06, 2.09, 2.09, 2.14 and 2.29 Å; nearest metal Ga at 2.94 Å", "from_the_defect_Å": 2.35, "in_the_perfect_film": "O at 2.13, 2.14, 2.15, 2.16, 2.24 and 2.25 Å; nearest metal Ga at 2.95 Å", "moved_from_there_Å": 0.31, "initial-state_shift_in_r²SCAN_eV": 0.51, "of_which_the_change_from_the_perfect_film_eV": 0.84, "shift_with_the_hole_eV": {"r²SCAN": 0.53, "LAK": 0.53, "HSE06": 0.55}}], "other_atoms_within_4_Å": {"columns": "the atom (and its neighbours), its distance from the defect in Å, its initial-state shift in r²SCAN, and the change in that from the perfect film, in eV", "rows": ["O 92 (In2GaZn) 2.34 0.76 0.90", "In 23 (5 O) 2.49 0.53 0.72", "O 125 (InGa2) 2.57 0.83 0.18", "In 18 (5 O) 2.75 0.84 0.68", "O 124 (In2Ga) 3.03 0.36 0.35", "O 93 (In2Zn) 3.23 0.33 0.51", "Ga 32 (4 O) 3.23 0.10 0.03", "O 97 (In2Ga) 3.37 -0.43 0.14", "O 129 (In2Zn2, was InZn2) 3.41 0.56 0.88", "O 147 (In2Ga2) 3.50 0.41 0.23", "Ga 44 (5 O) 3.58 -0.05 0.27", "Zn 71 (4 O, was 3 O) 3.87 0.78 0.50", "O 128 (In2Ga) 3.89 0.56 0.19", "O 130 (In3Zn) 3.90 0.19 -0.02", "In 17 (5 O) 3.91 0.86 0.78"]}, "initial-state_shifts_in_r²SCAN_of_the_cell's_95_O": {"mean_change_from_the_perfect_film_of_the_10_within_4_Å_eV": 0.43, "greatest_eV": {"here": 0.87, "at_the_same_sites_in_the_perfect_film": 0.84}, "number_over_+0.8_eV": {"here": 4, "at_the_same_sites_in_the_perfect_film": 2}}, "rough_addition_to_the_shifts_beside_the_defect_if_it_were_alone,_with_no_background_or_free_carriers,_as_a_point_charge_in_the_film's_calculated_static_permittivity_eV": 0.6, "mean_seconds_for_one_hole_on_16_vCPUs,_with_the_last_two_starting_from_r²SCAN's_orbitals": {"the start in PBEsol": 281, "r²SCAN": 495, "LAK": 504, "HSE06": 2378}, "run_times": ["r²SCAN ground state, with core levels and field gradients, in VASP, 2 runs (167 to 168 atoms): 609 to 666 s each on 16 vCPUs (AMD EPYC, Intel Xeon).", "single points with a core hole in r²SCAN, then LAK, then HSE06, in VASP, 2 runs (167 atoms): 3,488 to 3,833 s each on 16 vCPUs (AMD EPYC, Intel Xeon).", "LAK ground state, with core levels and field gradients, in VASP (167 atoms): 937 s on 16 vCPUs (AMD EPYC).", "HSE06 ground state, with core levels and field gradients, in VASP (167 atoms): 2,929 s on 16 vCPUs (AMD EPYC)."]}